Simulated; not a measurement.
{"formula": "Ba6Au3Sb", "space_group": "P2_1/m", "property": "plasma frequency and Fermi velocity", "method": {"name": "r²SCAN", "program": "The DFT code and BoltzTraP2 26.3.1", "known_error": "In our tests on 28 metals, its plasma frequencies missed the measured ones by 13% in the median and were mostly too high, most of all in the magnets Fe and FeSn, at 1.7 and 2.6 times the measured."}, "notes": ["BoltzTraP2 interpolated the bands from 1372 irreducible k-points. The sums over the Fermi surface are at 300 K, without spin–orbit coupling. The plasma frequency is Drude's, unscreened. All electrons are taken to have one mean free path λ, which isn't calculated. Correlations that make electrons heavier are left out."], "values": {"plasma_frequency_eV": 1.29, "rms_fermi_velocity_1e5_m_per_s": 2.16, "resistivity_times_mean_free_path_1e-16_ohm_m2": 68.7, "lowest_plasma_frequency_eV": 1.15, "highest_plasma_frequency_eV": 1.48, "resistivity_times_mean_free_path_along_best_axis_1e-16_ohm_m2": 53.7, "resistivity_times_mean_free_path_along_worst_axis_1e-16_ohm_m2": 84.0}, "structure": {"cell": {"a": 13.369, "b": 4.833, "c": 13.805, "beta": 107.85}, "sites": [["Ba", "2e", 0.0247, 0.25, 0.3888], ["Ba", "2e", 0.1045, 0.25, 0.9381], ["Ba", "2e", 0.3806, 0.25, 0.5405], ["Ba", "2e", 0.5789, 0.25, 0.9012], ["Ba", "2e", 0.696, 0.25, 0.2424], ["Ba", "2e", 0.7654, 0.25, 0.7291], ["Au", "2e", 0.0628, 0.25, 0.1658], ["Au", "2e", 0.3456, 0.25, 0.9234], ["Au", "2e", 0.816, 0.25, 0.4982], ["Sb", "2e", 0.4497, 0.25, 0.3074]], "relaxed_in": "r²SCAN", "starting_structure": "a calculated one from the Alexandria database"}, "ground_state": {"method": "r²SCAN", "program": "dft", "energy_above_hull_meV_per_atom": 41, "magnetic_order": "none"}, "notes_on_the_results": {"notes": ["The plasma frequency is 1.48 eV along b, 1.20 at 6° from a and 1.15 at 6° from the normal to the ab plane, with a root mean square of 1.29. On their own k-mesh, these sums have 0.58 states per eV and atom at the Fermi level.", "The resistivity times λ is 53.7 × 10⁻¹⁶ Ω m² along b, 76.2 at 3° from a and 84.0 at 3° from the normal to the ab plane, with a harmonic mean of 68.7."]}, "run_times": {"this_property": ["r²SCAN single point with band energies, 10 runs (20 atoms, 56 k-points): from 40 s (bands at 188 k-points) to 5.5 min (bands at 686 k-points) on 16 vCPUs, summing to 26 min.", "BoltzTraP2, band interpolation and Boltzmann transport, 5 runs (20 atoms, 10 bands): from 2 s (30 irreducible k-points) to 10 s (1,372 irreducible k-points) on 4 vCPUs (AMD EPYC), summing to 22 s.", "Together these used 7.0 vCPU-hours."]}}